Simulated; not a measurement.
{"formula": "SrLaInO4", "space_group": "Pca2_1", "property": "point defect", "of": {"defect": "Mg on In's site"}, "method": {"name": "r²SCAN supercell at one k-point, searched from several starting structures in PBEsol, relaxed in VASP, given its energies by single points in our DFT code, corrected for its size, and set against HSE06's band edges", "program": "VASP 6.6.1 for the supercells' structures, with our DFT code for their energies, our DFT code for the band edges and the permittivity, and pydefect 0.10.1 for the correction", "known_error": "Twenty-four acceptors' levels were 0.26 eV from measured ones on average, and mostly too deep, and localised holes were up to 0.8 eV too deep; formation energies were 0.5 eV off for Schottky and Frenkel pairs, nearly all in halides, and a like calculation of neutral oxygen vacancies was 0.8 eV off. All those tests but the oxygen vacancies' had VASP's energies for the supercells, and not our DFT code's. The cells weren't relaxed again in our DFT code, which would usually change the energies only slightly. A capture's relaxation and emission peak are more sensitive to that."}, "notes": ["Charges from +3 to −1 were calculated, in a supercell of 112 atoms whose images lie 11.9 Å apart. There, at one mean-value k-point, away from Γ, VASP relaxed 17 defect structures with PBEsol, and then, with r²SCAN, the best at each charge that the defect held. A relaxation stops, often at its first step in the second functional, once it is predicted to gain under 4 meV more in the first or 8 meV in the second, and that gain is counted. One that runs out of steps may have up to 50 meV left. The size correction (after Kumagai and Oba) uses a static permittivity of 17.6 to 17.9 by axis.", "The remaining notes are on the crystal's structure and ground state.", "The gap in r²SCAN is typically 20 to 30% too narrow, by our tests."], "caution": "Some of these results are doubtful; see the notes after them.", "structure": {"cell": {"a": 12.557, "b": 5.945, "c": 5.86}, "sites": [["Sr", "4a", 0.1477, 0.2067, 0], ["La", "4a", 0.146, 0.6932, 0.4808], ["In", "4a", 0.0005, 0.2461, 0.4895], ["O", "4a", 0.0281, 0.46, 0.7804], ["O", "4a", 0.0324, 0.9511, 0.69], ["O", "4a", 0.1696, 0.3008, 0.4138], ["O", "4a", 0.1744, 0.7756, 0.0823]], "relaxed_in": "r²SCAN", "starting_structure": "a calculated one from the Materials Project"}, "values": {"host_band_gap_eV": 4.31, "stable_charges": [0, -1], "further_charges_may_be_stable": true, "transition_levels": [{"charges": "0/-1", "above_valence_band_eV": 0.95, "below_conduction_band_eV": 3.36, "kind": "hole localised at the defect"}], "formation_energy_with_fermi_level_at_valence_band_top_eV": {"+1": null, "0": 1.19, "-1": 2.14}, "formation_energy_with_fermi_level_in_mid_gap_eV": -0.02, "growth_for_these_energies": {"favours_the_defect": "most", "chemical_potentials_from_elements_at_0_K_eV": {"Mg": -4.85, "In": -3.22}, "in_equilibrium_with": ["the phases into which the crystal would decompose, in its place", "O₂ gas at 1000 K and 1 bar", "solid SrO from the Materials Project", "solid SrIn₂O₄ from the Materials Project", "solid MgO from the Materials Project"]}, "unpaired_electrons": {"0": 1, "-1": 0}, "capture_of_a_carrier": {"charge_before": 0, "captures": "electron", "zero_phonon_line_eV": 3.36, "relaxation_energy_eV": 1.2, "mean_phonon_energy_meV": 47, "huang_rhys_factor": 25.3, "classical_barrier_to_nonradiative_capture_eV": 0.98, "emission_peak_if_radiative_eV": 2.16, "emission_width_at_300_K_eV": 0.66}}, "ground_state": {"method": "r²SCAN", "program": "our DFT code", "energy_above_hull_meV_per_atom": 35, "magnetic_order": "none"}, "notes_on_the_results": {"notes": ["Aligned by the mean electrostatic potential, HSE06's valence-band top lies 0.64 eV below r²SCAN's, and its conduction-band bottom 0.17 eV above r²SCAN's, whose gap is 3.50 eV with the supercell's settings. Unless it is said below, a deep level stays put while those edges move, so its depth changes by that edge's shift.", "The formation energies and levels are from single points in our DFT code with r²SCAN, at the same k-point, on the structures that VASP relaxed: the perfect cell's and the defect's at charges of +1, 0 and −1, and also as the trapped hole distorts it. The elements' energies are our DFT code's too, as the chemical potentials are. The structures, the spins, the orbitals that decide which states count and the relaxation that follows a capture are VASP's. So are r²SCAN's own gap and band edges above, and the energy by which the perfect crystal traps a carrier, which therefore compares only roughly with the energies here. Any other structure's energy is VASP's, plus the two codes' difference at the nearest of those charges.", "At the level (0/−1) the hole is localised on a pair of O that were 2.92 Å apart. Its energy is taken from the orbital that it empties, in the distorted cell with that orbital filled, since r²SCAN would spread it out, and moves with the valence-band top from r²SCAN to HSE06. It isn't known whether the defect can turn positive, since no starting structure put a second hole into the first one's distortion.", "At a charge of −1, it has 6 O at 2.08 to 2.33 Å, where In had 6 O at 2.15 to 2.27 Å. At a charge of 0 the defect has the localised hole. It is shared by two O, which close from 2.92 to 2.54 Å and hold 51% and 36% of its orbital.", "At a charge of +1 it or the atoms near it can rearrange, but the best such structure that was found didn't come out stable: it has 6 O at 1.94 to 2.37 Å, where In had 6 O at 2.15 to 2.27 Å, and lies 0.3 Å off the site, and one O atom has moved 1.0 Å off its site, and two O have formed a bond of 1.53 Å.", "These energies put the crystal 35 meV per atom above its competing phases of other formulas, so it is taken as level with them, which narrows the chemical potentials' range or fixes them.", "At a charge of 0 the defect can capture an electron from the conduction-band bottom, which frees 3.36 eV. The atoms then move, by 4.1 amu^½ Å in mass-weighted distance, and give 1.20 eV to phonons, so the emission peaks at 2.16 eV. Of that relaxation, 0.30 eV is the correction for the cell's size, mostly for the ions' polarisation beyond it. The motion and its forces are only those within the cell. By the forces that set off that motion, the phonons' mean energy is 47 meV, and so the Huang–Rhys factor is 25. That makes the band 0.56 eV wide at half its height in the cold, and 0.66 eV at 300 K. The two states' parabolas cross 0.98 eV up, which is the classical barrier to capture without light. Any error in HSE06's gap passes into these energies. Stiff modes rule the phonons' mean energy, so the Huang–Rhys factor is a lower bound. In our tests in GaN, this method's emission peaks were 0.15 to 0.9 eV too low.", "By this method a hole also traps itself in the perfect crystal, by 0.48 eV, so no more than the rest of its depth binds it to the defect.", "O₂ is taken as no richer than at 1000 K and 1 bar, and all else is at 0 K. With the Fermi level less than 2.17 eV below the conduction-band bottom its energy is below zero, so it would form until it had pushed the Fermi level back.", "Only the nearest neighbours are listed, so longer bonds may be left out. HSE06 often makes so wide a gap too narrow, by a few tenths of an eV or, in the widest, by over 2 eV, so levels may lie further from one edge or both than is given, and one just inside the true gap may be missed. The edges' error also passes into the formation energies of charged states, and of those with a shallow or localised carrier.", "With two or more holes, this defect may have a lower structure than the search found, since two O atoms can then bond, and not every pair was tried. So the values that this is likeliest to change aren't given, and the others are for the structures that were found."]}, "run_times": {"this_property": ["Our DFT code, r²SCAN single point (28 atoms, 24 k-points): 27 s on 4 vCPUs (Intel Xeon 6975P-C).", "Our DFT code, HSE06 single point with band energies (28 atoms, 18 k-points, bands at 1 k-point): 2.5 min on 16 vCPUs (AMD EPYC).", "Our DFT code, r²SCAN single point with band energies (28 atoms, 75 k-points, bands at 4 k-points): 16 s on 4 vCPUs (AMD EPYC 9R05).", "Our DFT code, r²SCAN DFPT Γ-point phonons, permittivity and Born charges with their ground state (28 atoms, 24 k-points, further k-points of its own for the field's response): 7.1 min on 4 vCPUs (Intel Xeon 6975P-C).", "pydefect, finite-size charge corrections, 33 runs: 2 to 6 s each on 4 vCPUs, summing to 90 s.", "Our DFT code, r²SCAN single point, 5 runs (112 atoms, 1 k-point): from 57 s (charged cell) to 1.8 min (spin-polarised) on 4 vCPUs (Intel Xeon), summing to 6.7 min.", "Our DFT code, r²SCAN single point with band energies (28 atoms, 75 k-points, bands at 14 k-points): 69 s on 4 vCPUs (Intel Xeon).", "Its runs, timed or not, include those on the perfect crystal, and any on an element, but not those behind its hull of competing phases."]}}